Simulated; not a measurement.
{"formula": "Y3Ag4MnS8", "space_group": "C2/m", "property": "band gap", "method": {"name": "HSE06, without phonons or spin–orbit coupling", "program": "dft", "known_error": "In our tests on 44 magnetic insulators of 3d metals, HSE06 missed the measured gap, mostly an edge of absorption, by 0.7 eV on average, and was usually too wide."}, "notes": ["Whether the gap is direct is left open, since the calculated cell is nearly 4 copies of a smaller one, whose bands it folds together.", "HSE06 can hold up moments and open a false gap in a compound that is really a metal, as many with one d electron or a mixed valence are.", "The remaining notes are on the crystal's structure and ground state.", "r²SCAN can choose the wrong magnetic order, or give one to a crystal that really has none."], "caution": "The crystal's structure or ground state is in some doubt; see the notes after the results.", "structure": {"cell": {"a": 13.088, "b": 7.788, "c": 7.978, "beta": 124.53}, "sites": [["Ag", "2a", 0, 0, 0], ["Ag", "2b", 0, 0.5, 0], ["Ag", "4f", 0.25, 0.25, 0.5], ["Y", "2c", 0, 0, 0.5], ["Y", "4e", 0.25, 0.25, 0], ["Mn", "2d", 0, 0.5, 0.5], ["S", "4i", 0.2269, 0, 0.2166], ["S", "4i", 0.2509, 0, 0.763], ["S", "8j", 0.0028, 0.2804, 0.2898]], "relaxed_in": "r²SCAN", "starting_structure": "a calculated one from the Alexandria database"}, "values": {"band_gap_eV": 0.53, "gap_type": null, "least_direct_gap_eV": null}, "ground_state": {"method": "r²SCAN", "program": "dft", "energy_above_hull_meV_per_atom": 55, "band_gap_eV": 0.16, "magnetic_order": "ferromagnetic"}, "notes_on_the_results": {"notes": ["The remaining notes are on the crystal's structure and ground state.", "The gap depends on the magnetic order: on the k-points of the final runs in r²SCAN, an order with opposed spins at +7.3 meV per Mn has a gap about 0.4 eV wider than the given order's.", "Calculated moments can open a gap as narrow as this crystal's in one that is really a metal, as r²SCAN's do in TaSe₂, though a real gap may also be wider."]}, "run_times": {"this_property": ["HSE06 single point with band energies, 3 runs (16 atoms, 3×3×3 k-mesh, spin-polarised): from 42 s to 54 s (both of those: bands at 6 k-points) on 16 vCPUs (AMD EPYC), summing to 2.4 min.", "PBEsol+U single point, 2 runs (16 atoms, 2×2×2 k-mesh, spin-polarised): 8 to 11 s each on 4 vCPUs (AMD EPYC).", "PBEsol+U search for the lowest filling of the orbitals (16 atoms, 2×2×2 k-mesh, spin-polarised, light settings): 8 s on 4 vCPUs (AMD EPYC).", "Together these used 40 vCPU-minutes."]}}